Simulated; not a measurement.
{"formula": "Na4CdP2", "space_group": "R-3m", "property": "orbital make-up of the electronic states", "method": {"name": "r²SCAN+rVV10, with Löwdin's projections of the states", "program": "our DFT code", "known_error": "In our tests on 61 crystals, our DFT code and VASP agreed within 0.05 eV on a centre and 1 point on a share nine times in ten, but another choice of orbitals often changes a share by 10 to 60% of itself, and typically moves a centre by 0.1 eV, or by 0.3 for an early metal's d and 0.7 for a metal's p."}, "notes": ["Our DFT code projects the states on free atoms' orbitals, made orthogonal by Löwdin's method, and our own script averages over energy, so counts and shares are approximate.", "A shell's centre is the mean energy of the middle 80% of its filled states, over all its element's atoms, and its marks are the means around their 10% and 90% points. Its count includes its share of the bonds, so a formally empty shell has one too.", "In our tests against measurement (in arXiv:1505.05245 and arXiv:2007.11150), r²SCAN put the d states of Zn and Cd 1.6 to 3.2 eV too high.", "Energies are from the valence-band top, and states are counted down to −17 eV. A shell may have gaps between its marks, so its centre is a mean and needn't be a level. Weight in a distant band can pull a mark far out, and the centre too.", "The shares of the highest filled and the lowest empty state are means over any states that are degenerate with them. Those within 0.3 eV can differ, since a flatter band nearby can outweigh that state.", "The remaining notes are on the crystal's structure and ground state.", "The gap in r²SCAN+rVV10 is typically 20 to 30% too narrow, by our tests."], "caution": "Some of these results are doubtful; see the notes after them.", "values": {"filled_shells": {"Cd 4d": {"electrons_per_atom": 9.9, "centre_eV": -8.59, "lower_mark_eV": -9.4, "upper_mark_eV": -8.1}, "P 3p": {"electrons_per_atom": 4.7, "centre_eV": -1.19, "lower_mark_eV": -2.7, "upper_mark_eV": -0.3}}, "shares_within_0.3_eV_of_the_valence_band_top_percent": {"P 3p": 95, "Cd 4d": 1, "the rest": 4}, "shares_within_0.3_eV_of_the_conduction_band_bottom_percent": {"P 3p": 14, "Cd 4d": 1, "the rest": 85}, "shares_of_the_highest_filled_state_percent": {"P 3p": 97, "Cd 4d": 1, "the rest": 2}, "shares_of_the_lowest_empty_state_percent": {"P 3p": 12, "Cd 4d": 2, "the rest": 86}}, "structure": {"cell": {"a": 4.968, "c": 25.486}, "sites": [["Na", "6c", 0, 0, 0.2065], ["Na", "6c", 0, 0, 0.4057], ["Cd", "3a", 0, 0, 0], ["P", "6c", 0, 0, 0.0938]], "relaxed_in": "r²SCAN+rVV10", "starting_structure": "a calculated one from the Materials Project"}, "ground_state": {"method": "r²SCAN+rVV10", "program": "our DFT code", "energy_above_hull_meV_per_atom": 19, "magnetic_order": "none"}, "notes_on_the_results": {"notes": ["The rest of the states lies in shells that aren't named, such as most elements' outer s, or in no orbital, as between the atoms. At the conduction-band bottom it is so large that the named shells are a poor description. Most metals' empty p shells aren't projected on, so their neighbours' counts and shares take in part of that weight."]}, "run_times": {"this_property": ["Our DFT code, r²SCAN+rVV10 single point with density of states (7 atoms, 6×6×6 k-mesh, 13×13×13 k-mesh for the density of states): 12 s on 16 vCPUs (AMD EPYC)."]}}